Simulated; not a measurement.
{"formula": "Hf2IrGe2", "space_group": "C2/m", "property": "plasma frequency and Fermi velocity", "method": {"name": "r²SCAN", "program": "The DFT code and BoltzTraP2 26.3.1", "known_error": "In our tests on 28 metals, its plasma frequencies missed the measured ones by 13% in the median and were mostly too high, most of all in the magnets Fe and FeSn, at 1.7 and 2.6 times the measured."}, "notes": ["BoltzTraP2 interpolated the bands from 326 irreducible k-points. The sums over the Fermi surface are at 300 K, without spin–orbit coupling. The plasma frequency is Drude's, unscreened. All electrons are taken to have one mean free path λ, which isn't calculated. Correlations that make electrons heavier are left out."], "values": {"plasma_frequency_eV": 3.29, "rms_fermi_velocity_1e5_m_per_s": 4.14, "resistivity_times_mean_free_path_1e-16_ohm_m2": 20.4, "lowest_plasma_frequency_eV": 2.43, "highest_plasma_frequency_eV": 3.75, "resistivity_times_mean_free_path_along_best_axis_1e-16_ohm_m2": 15.0, "resistivity_times_mean_free_path_along_worst_axis_1e-16_ohm_m2": 38.8}, "structure": {"cell": {"a": 9.929, "b": 4.029, "c": 9.877, "beta": 116.72}, "sites": [["Hf", "4i", 0.0065, 0, 0.1778], ["Hf", "4i", 0.1828, 0, 0.6143], ["Ir", "4i", 0.2837, 0, 0.1742], ["Ge", "4i", 0.3567, 0, 0.9544], ["Ge", "4i", 0.4564, 0, 0.6125]], "relaxed_in": "r²SCAN", "starting_structure": "a calculated one from the Alexandria database"}, "ground_state": {"method": "r²SCAN", "program": "dft", "energy_above_hull_meV_per_atom": 42, "magnetic_order": "none"}, "notes_on_the_results": {"notes": ["The plasma frequency is 3.75 eV at 11° from a, 3.53 along b and 2.43 at 11° from the normal to the ab plane, with a root mean square of 3.29. On their own k-mesh, these sums have 0.43 states per eV and atom at the Fermi level.", "The resistivity times λ is 15.0 × 10⁻¹⁶ Ω m² at 7° from a, 18.4 along b and 38.8 at 7° from the normal to the ab plane, with a harmonic mean of 20.4.", "The remaining notes are on the crystal's structure and ground state.", "Another structure of this formula, one from Alexandria in space group P4/mbm, lies 5 meV per atom below the crystal."]}, "run_times": {"this_property": ["r²SCAN single point with band energies, 3 runs (10 atoms, 288 k-points): from 19 s (bands at 320 k-points) to 33 s (bands at 326 k-points) on 16 vCPUs (Intel Xeon), summing to 79 s.", "BoltzTraP2, band interpolation and Boltzmann transport, 2 runs (10 atoms, 5 bands): 3 s (134 irreducible k-points) and 3 s (326 irreducible k-points) on 4 vCPUs (AMD EPYC).", "Together these used 21 vCPU-minutes."]}}